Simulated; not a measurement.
{"formula": "SnNbF6", "space_group": "C2/m", "property": "relaxed structure and formation energy", "method": {"name": "r²SCAN", "program": "dft", "known_error": "On oxides and halides in our tests, it missed measured formation enthalpies by 0.07 eV per atom and volumes by 1% on average. Its competing phases and elements may have used one too. Put on one zero, their energies agreed within 0.13 meV per atom in nine of ten, but about one magnetic run in fifty ended in another state."}, "notes": ["A learned potential took the relaxation's first steps, and DFT finished it. No distortion of lower symmetry was looked for, except any that an order of spins or orbitals brings, so the crystal may be unstable against one.", "The values with spin–orbit coupling rest on a further run, with no atom moved and the spins started along c. All the others leave it out.", "The hull is built from a list of measured and predicted phases of these elements, in the same method. Most of those were relaxed by a learned potential and then loosely by DFT, which in a few left the potential's cell as it was.", "In our tests the cohesive energies of 22 transition metals missed by 0.4 eV per atom on average, and a compound carries its elements' errors in proportion.", "A label such as F1 counts that element's sites, in the structure's order.", "The formation energy is relative to grey Sn, bcc Nb and F₂ molecules.", "Our list of phases has no other structure of this formula, so none was compared.", "r²SCAN can choose the wrong magnetic order, or give one to a crystal that really has none."], "caution": "Some of these results are doubtful; see the notes after them.", "structure": {"cell": {"a": 9.697, "b": 6.296, "c": 5.795, "beta": 121.13}, "sites": [["Sn", "2a", 0, 0, 0], ["Nb", "2d", 0, 0.5, 0.5], ["F", "4i", 0.2825, 0, 0.1632], ["F", "8j", 0.0557, 0.2699, 0.3298]], "relaxed_in": "r²SCAN", "before_relaxation": {"source": "a calculated one from the Alexandria database", "space_group": "Fm-3m", "cell": {"a": 8.849}, "sites": [["Sn", "4a", 0, 0, 0], ["Nb", "4b", 0.5, 0.5, 0.5], ["F", "24e", 0.2723, 0, 0]]}}, "values": {"formation_energy_eV_per_atom": -2.87, "energy_above_hull_meV_per_atom": 99, "cohesive_energy_eV_per_atom": 4.74, "band_gap_eV": 0.61, "gap_is_direct": false, "least_direct_gap_eV": 0.77, "density_g_per_cm3": 3.57, "volume_Å3_per_atom": 18.93, "magnetic_order": "ferromagnetic", "kind_of_order_is_decided_in_this_method": false, "net_moment_μB_per_formula_unit": 1.0, "formation_energy_with_spin_orbit_eV_per_atom": -2.865, "band_gap_with_spin_orbit_eV": 0.59, "dimensions_of_bonding": 3, "is_polar": false, "nearest_neighbours_Å": {"Nb–F": 1.98, "Sn–F": 2.39}, "neighbours": {"Sn": "6 F (2 at 2.39 and 4 at 2.40 Å) [SnF₆ octahedron, angles 87 to 93°]", "Nb": "6 F (4 at 1.98 and 2 at 2.00 Å) [NbF₆ octahedron, angles 86 to 94°]", "F1": "1 Nb at 2.00 Å and 1 Sn at 2.39 Å (Nb–F–Sn 143°)", "F2": "1 Nb at 1.98 Å and 1 Sn at 2.40 Å (Nb–F–Sn 155°)"}, "lowest_mixture_of_other_formulas": [{"formula": "SnNbF7", "space_group": "P2_1/m", "share_of_atoms": 0.562, "formation_energy_eV_per_atom": -3.052, "structure_is_by_analogy": true}, {"formula": "NbF5", "space_group": "C2/m", "share_of_atoms": 0.375, "formation_energy_eV_per_atom": -3.339, "structure_is_from": "the Materials Project"}, {"formula": "Sn", "share_of_atoms": 0.062}], "energy_above_that_mixture_meV_per_atom": 99}, "notes_on_the_results": {"notes": ["The crystal's relaxation began in space group Fm-3m with 8 atoms in the primitive cell, and didn't keep that symmetry.", "Through its 6 F, Sn shares corners with 6 Nb. Through its 6 F, Nb shares corners with 6 Sn.", "The magnetic order is undecided, since the lowest states are too close to rank with confidence.", "The gap depends on the order: in r²SCAN and on the same k-points, another state, with opposed spins and no net moment, has a gap that is 0.16 eV wider.", "The band gap is indirect, from the zone-boundary point k = (1, 0, 0) to the zone-boundary point k = (1, 0, −0.5). Both edges of the gap belong to the majority spin. The least direct gap within one spin lies at the zone-boundary point k = (1, 0, 0). Here k is in the reciprocal axes of the conventional cell.", "Without a U, the gap in r²SCAN of a compound with moments on an open d shell can be several times too narrow."]}, "run_times": {"relaxation_and_ground_state": ["The learned potential PET-MAD, first guess at the structure, which DFT may not use (8 atoms): 13 s on 4 vCPUs (AMD EPYC).", "r²SCAN single point, 8 runs (spin-polarised): from 6 s (8 atoms, 5×5×5 k-mesh, light settings) to 37 s (16 atoms, 108 k-points, light settings) on 4 vCPUs (AMD EPYC), summing to 1.8 min.", "r²SCAN relaxation (8 atoms, 6×6×6 k-mesh, spin-polarised, 7 steps): 53 s on 4 vCPUs (AMD EPYC).", "r²SCAN single point, 5 runs: from 6 s (8 atoms, 6×6×6 k-mesh, light settings) to 16 s (16 atoms, 108 k-points, spin-polarised, light settings) on 4 vCPUs (AMD EPYC), summing to 53 s.", "r²SCAN single point, 5 runs (spin-polarised): from 6 s (8 atoms, 252 k-points) to 26 s (32 atoms, 64 k-points, light settings) on 16 vCPUs (AMD EPYC), summing to 96 s.", "r²SCAN relaxation, 6 runs (spin-polarised): from 9 s (16 atoms, 108 k-points, 2 steps) to 66 s (32 atoms, 36 k-points, 17 steps) on 16 vCPUs (AMD EPYC), summing to 2.2 min.", "r²SCAN single point with band energies, 2 runs (8 atoms, 252 k-points, spin-polarised): 11 s (bands at 40 k-points) and 17 s (bands at 240 k-points) on 16 vCPUs (AMD EPYC).", "r²SCAN single point with band energies (8 atoms, 75 k-points, bands at 13 k-points, spin-polarised): 12 s on 4 vCPUs (AMD EPYC).", "r²SCAN+SOC single point with band energies (8 atoms, 75 k-points, bands at 13 k-points): 37 s on 16 vCPUs (AMD EPYC).", "Together these used 94 vCPU-minutes."]}}